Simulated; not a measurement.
{"formula": "KAgFe2Cl8", "space_group": "P-3m1", "property": "orbital make-up of the electronic states", "method": {"name": "r²SCAN+U+rVV10 (U = 2.5 eV on Fe), with Löwdin's projections of the states", "program": "our DFT code", "known_error": "In our tests on eleven compounds of Cr to Ni, VASP's U, which acts on other orbitals than our DFT code's, gave the d states 1 to 9 points more of the valence edge, in one made the lowest empty state another band's, and moved the d states' centre up by up to 0.4 eV and the anion's p down by up to 0.6 in the five where those were compared, while another choice of orbitals often changes a share by 10 to 60% of itself."}, "notes": ["Our DFT code projects the states on free atoms' orbitals, made orthogonal by Löwdin's method, and our own script averages over energy, so counts and shares are approximate.", "A shell's centre is the mean energy of the middle 80% of its filled states, over all its element's atoms, and its marks are the means around their 10% and 90% points. Its count includes its share of the bonds, so a formally empty shell has one too.", "Energies are from the valence-band top, and states are counted down to −12 eV, or −17 for K 3p and Cl 3p. A shell may have gaps between its marks, so its centre is a mean and needn't be a level. Weight in a distant band can pull a mark far out, and the centre too.", "The U lowers the filled states of the shell that it acts on and raises the empty ones, so these figures depend on its size.", "The shares of the highest filled and the lowest empty state are means over any states that are degenerate with them. Those within 0.3 eV can differ, since a flatter band nearby can outweigh that state.", "The rest of the states lies in shells that aren't named, such as most elements' outer s, or in no orbital, as between the atoms. Most metals' empty p shells aren't projected on, so their neighbours' counts and shares take in part of that weight.", "The remaining notes are on the crystal's structure and ground state.", "In our tests on five chlorides and bromides, the gap in r²SCAN with a U was up to 1.5 eV too narrow.", "r²SCAN+U+rVV10 can choose the wrong magnetic order, or give one to a crystal that really has none."], "structure": {"cell": {"a": 7.172, "c": 8.289}, "sites": [["K", "1a", 0, 0, 0], ["Ag", "1b", 0, 0, 0.5], ["Fe", "2d", "1/3", "2/3", 0.2005], ["Cl", "2d", "1/3", "2/3", 0.9375], ["Cl", "6i", 0.1654, 0.8346, 0.2913]], "relaxed_in": "r²SCAN+U+rVV10 (U = 2.5 eV on Fe)", "starting_structure": "a calculated one from the Alexandria database"}, "values": {"filled_shells": {"K 3p": {"electrons_per_atom": 6.0, "centre_eV": -11.97, "lower_mark_eV": -12.0, "upper_mark_eV": -12.0}, "Ag 4d": {"electrons_per_atom": 9.9, "centre_eV": -1.67, "lower_mark_eV": -3.4, "upper_mark_eV": -0.4}, "Fe 3d": {"electrons_per_atom": 5.8, "centre_eV": -5.73, "lower_mark_eV": -6.5, "upper_mark_eV": -1.8}, "Cl 3p": {"electrons_per_atom": 5.6, "centre_eV": -2.04, "lower_mark_eV": -4.0, "upper_mark_eV": -0.9}}, "shares_within_0.3_eV_of_the_valence_band_top_percent": {"Cl 3p": 50, "Ag 4d": 42, "Fe 3d": 5, "the rest": 3}, "shares_within_0.3_eV_of_the_conduction_band_bottom_percent": {"Fe 3d": 79, "Cl 3p": 17, "the rest": 4}, "shares_of_the_highest_filled_state_percent": {"Cl 3p": 56, "Ag 4d": 39, "Fe 3d": 4, "the rest": 2}, "shares_of_the_lowest_empty_state_percent": {"Fe 3d": 76, "Cl 3p": 15, "Ag 4d": 1, "the rest": 8}}, "ground_state": {"method": "r²SCAN+U+rVV10", "program": "our DFT code", "energy_above_hull_meV_per_atom": 62, "magnetic_order": "antiferromagnetic"}, "notes_on_the_results": {"notes": ["The highest energy at which K 3p holds most of the states is −11.95 eV, and the next band begins 5.35 eV above that."]}, "run_times": {"this_property": ["Our DFT code, r²SCAN+U+rVV10 single point with density of states (24 atoms, 4×4×4 k-mesh, 9×9×9 k-mesh for the density of states, spin-polarised): 6.0 min on 16 vCPUs (Intel Xeon)."]}}